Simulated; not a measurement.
{"property": "migration barrier of a dopant or an impurity", "host": "Ni", "host_structure": "fcc", "guest": "Ti", "defect": "Ti on a site of Ni, paired with a vacancy of Ni", "definition": "The highest point of the lowest path that was found on which the guest can travel without end in at least one direction, counted from the defect's lowest form (a form is a relaxed local minimum). As for diffusion in equilibrium, the path needn't pass through that form, though a guest that starts there has to get out of it first. Only paths on which the vacancy stays within 3.5 Å of the guest's site count, so the path has any way that the vacancy needs round the guest as well as their exchange. It leaves out the energy to form the vacancy.", "method": "Plane-wave PAW DFT in our DFT code, on the host's r²SCAN lattice, with the supercell fixed and all atoms free. Forms were relaxed from many starts and joined by climbing-image elastic bands, in r²SCAN at 420 eV, in 108 sites with 2×2×2 k-points. In all it took 13 relaxations and 8 bands in r²SCAN. r²SCAN's barrier is from single points on the deciding structures, at 520 eV with 5×5×5 k-points. The moments were free, from one start in which none was reversed. There is no zero-point, thermal, spin–orbit or added dispersion term.", "known_errors": "r²SCAN missed 10 measured activation energies of solutes in Cu and Al by 0.23 eV on average (at worst 0.56 too low). No other host was checked. The search can miss a lower form or path. A second one, with other random starts and twice the effort, moved 3 of 97 barriers by over 0.1 eV. VASP, on the same structures, came within 0.02 eV of 18 r²SCAN barriers of closed-shell defects in hosts with a gap, on average, and 0.11 at worst.", "migration_barrier_eV": {"r2SCAN": 1.23}, "r2SCAN_barrier_is_for_travel": "in all three dimensions", "highest_hop_in_which_the_guest_moves": {"top_over_the_lowest_form_eV": {"r2SCAN": 0.55}, "top_over_its_own_lower_end_in_r2SCAN_as_relaxed_eV": 0.56}, "diffusion_by_thermal_vacancies": {"about": "The activation energy is the formation energy, less the binding (positive if they attract), plus the migration barrier, all in r²SCAN.", "r2SCAN_vacancy_formation_eV": 1.52, "r2SCAN_binding_of_the_lowest_pair_eV": 0.11, "r2SCAN_activation_energy_eV": 2.64}, "directions": {"about": "These are r²SCAN's as relaxed, and those by extent count from form A. Directions and planes are in the conventional cell, and stand for their equivalents, which together may span more dimensions than one path does. All but the lowest had a lighter search, and so are upper bounds.", "r2SCAN_barriers_by_extent_of_travel_eV": {"in all three dimensions": 1.2}}, "path": {"about": "Structures and energies here are r²SCAN's as relaxed, before the final single points, and energies count from form A. A letter stands for all of a form's copies by symmetry, and a hop may be taken either way. Up to five of the lowest forms are listed, with those on the path. Other atoms than those named may lie well off their sites.", "forms": {"A": {"r2SCAN_energy_eV": 0.0, "is": "Ti on a site of Ni, with a site of Ni empty 2.5 Å from its own. Nearest to the guest are 11 Ni at 2.42 to 2.63 Å."}, "B": {"r2SCAN_energy_eV": 0.16, "is": "Ti on a site of Ni, with a site of Ni empty 3.5 Å from its own. Nearest to the guest are 12 Ni at 2.48 to 2.49 Å."}}, "hops": [{"hop": 1, "between": ["A", "B"], "largest_moves": "Ni by 2.4 Å", "r2SCAN_energies_along_it_eV": [0.0, 0.27, 0.97, 1.2, 0.97, 0.39, 0.16], "is_the_highest": true, "its_moments_or_occupations_change_on_the_way": true}, {"hop": 2, "between": ["A", "A"], "largest_moves": "Ti by 2.1 Å", "r2SCAN_energies_along_it_eV": [0.0, 0.21, 0.56, 0.44, 0.2, 0.0]}], "a_sequence_of_hops_that_repeats": [1, 1, 2], "at_the_highest_saddle": "Nearest to the guest are 12 Ni at 2.43 to 2.63 Å."}, "r2SCAN_as_relaxed_by_sites_in_the_supercell_eV": {"108": 1.2}, "structures": {"about": "The cells are the host's r²SCAN ones. The atoms are those within 4.5 Å of the guest, in Å from it, as r²SCAN relaxed them. The saddle needn't lie beside the lowest form.", "space_group": "Fm-3m (225)", "conventional_cell_ang": [[3.478, 0.0, 0.0], [0.0, 3.478, 0.0], [0.0, 0.0, 3.478]], "supercell_ang": [[0.0, -10.433, 0.0], [-10.433, 0.0, 0.0], [0.0, 0.0, -10.433]], "lowest_form": ["Ti 0.00 0.00 0.00", "Ni 0.12 1.63 -1.78", "Ni -1.63 -0.12 -1.78", "Ni 0.12 1.63 1.78", "Ni -1.63 -0.12 1.78", "Ni 1.87 1.63 0.00", "Ni -1.63 -1.87 0.00", "Ni 0.12 -1.87 -1.74", "Ni 1.87 -0.12 -1.74", "Ni 1.87 -0.12 1.75", "Ni 0.12 -1.87 1.75", "Ni 1.86 -1.86 0.00", "Ni 0.10 3.30 0.00", "Ni -3.30 -0.10 0.00", "Ni 0.13 -0.13 -3.48", "Ni 0.13 -0.13 3.48", "Ni 3.60 -0.13 0.00", "Ni 0.13 -3.60 0.00", "Ni -1.61 3.32 -1.72", "Ni -3.32 1.61 -1.72", "Ni -1.61 3.32 1.73", "Ni -3.32 1.61 1.73", "Ni -1.61 1.61 -3.48", "Ni -1.61 1.61 3.48", "Ni -3.35 -1.87 -1.74", "Ni 1.87 3.35 -1.74", "Ni -3.35 -1.87 1.74", "Ni 1.87 3.35 1.74", "Ni 1.88 1.61 -3.49", "Ni -1.61 -1.88 -3.49", "Ni 1.88 1.61 3.49", "Ni -1.61 -1.88 3.49", "Ni 3.61 1.61 -1.73", "Ni -1.61 -3.61 -1.73", "Ni -1.61 -3.61 1.74", "Ni 3.61 1.61 1.74", "Ni 1.87 -1.87 -3.47", "Ni 1.87 -1.87 3.47", "Ni 1.87 -3.61 -1.73", "Ni 3.61 -1.87 -1.73", "Ni 1.87 -3.61 1.73", "Ni 3.61 -1.87 1.73"], "highest_saddle": ["Ti 0.00 0.00 0.00", "Ni -1.66 -0.08 -1.78", "Ni -1.66 -0.08 1.78", "Ni 1.74 1.72 0.00", "Ni -1.66 -1.84 0.00", "Ni 0.11 1.65 -1.90", "Ni 0.11 1.64 1.90", "Ni 1.84 -0.08 -1.75", "Ni 0.09 -1.84 -1.74", "Ni 1.84 -0.08 1.75", "Ni 0.09 -1.84 1.75", "Ni 1.83 -1.83 0.00", "Ni -0.83 2.50 0.00", "Ni -3.33 -0.06 0.00", "Ni 0.10 -0.12 -3.50", "Ni 0.10 -0.12 3.50", "Ni 3.55 -0.08 0.00", "Ni 0.09 -3.59 0.00", "Ni -3.35 1.65 -1.73", "Ni -3.35 1.65 1.73", "Ni 1.81 3.39 -1.73", "Ni -3.38 -1.83 -1.73", "Ni -3.38 -1.83 1.73", "Ni 1.81 3.39 1.73", "Ni -1.66 1.64 -3.52", "Ni -1.66 1.64 3.52", "Ni -1.66 3.42 -1.88", "Ni -1.66 3.42 1.88", "Ni -1.65 -1.84 -3.47", "Ni -1.65 -1.84 3.47", "Ni 3.56 1.66 -1.72", "Ni 3.56 1.66 1.72", "Ni 1.87 1.65 -3.50", "Ni 1.87 1.65 3.50", "Ni -1.64 -3.58 -1.73", "Ni -1.64 -3.58 1.73", "Ni 1.84 -1.83 -3.47", "Ni 1.84 -1.84 3.47", "Ni 3.57 -1.82 -1.73", "Ni 3.57 -1.82 1.73", "Ni 1.83 -3.58 -1.73", "Ni 1.83 -3.58 1.73"]}, "warnings_in_any_run_including_those_set_aside": {"cutoff_below_recommended": "The cutoff of 420 eV is below the recommended 500 eV.", "neb_electronic_states": "The barrier may be based on energies from two different electronic states."}, "run_times": ["a stretch of the search, which is many r²SCAN relaxations and elastic bands, in our DFT code (107 atoms): 6,784 s on 32 vCPUs (AMD EPYC).", "r²SCAN single point, at the higher cutoff and on the finer mesh, in our DFT code, 4 runs (107 atoms): 172 to 204 s each on 16 vCPUs (AMD EPYC).", "r²SCAN single point, at the higher cutoff and on the finer mesh, in our DFT code, 8 runs (107 atoms): 827 to 1,852 s each on 32 vCPUs (AMD EPYC, Intel Xeon).", "r²SCAN relaxation and single point of a cell without the pair, in our DFT code, 3 runs (107 to 108 atoms): 285 to 460 s each on 16 vCPUs (AMD EPYC).", "r²SCAN relaxation and single point of a cell without the pair, in our DFT code, 6 runs (107 to 108 atoms): 770 to 1,675 s each on 32 vCPUs (AMD EPYC, Intel Xeon)."]}